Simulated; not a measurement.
{"material": "K4Au7Ge2", "space_group": "R-3m (166)", "method": "Plane-wave PAW DFT in our DFT code, on a perfect, fully ordered crystal, which may really be disordered, or stable only at another pressure or temperature. The main method, r²SCAN, relaxed it at 0 K within its space group, and searched its primitive cell for a lower electronic or magnetic state. Its Fermi surface is in r²SCAN, PBEsol, LAK (the meta-GGA of Lebeda, Aschebrock and Kümmel), HSE06 and r²SCAN with spin–orbit coupling, all from that structure and any moments, with no further search. Spin–orbit coupling is left out unless it's named. The interpolated bands were cut into sheets at a row of energies, for a thermal mean at 295 K, and Chambers's formula was summed over the electrons' semiclassical orbits on them, without magnetic breakdown. Except in any section on phonons, the scattering isn't calculated. Every state is assumed to have either the same mean free path λ or the same relaxation time, whose size then cancels from the weak-field Hall coefficient.", "definitions": "The Hall tensor R is that of E = (R B) × J, and is negative for electrons. Its mean is a third of its trace. The Hall density is 1/|eR|, from that mean, and counts the carriers only for a single round pocket. ρλ is the resistivity times an equal path, and its mean is that of the mean conductivity. The Hall mobility is the size of the mean R over the mean resistivity, so in an anisotropic metal it mixes directions. It's left out where the anisotropy is extreme, or puts it above the mobility for every choice of axes. The ballistic conductance is per area of the named plane. x lies along a, y in the plane of a and b, and z at right angles to both.", "tests": "Our tests, as shares of a Hall tensor's largest component (or of 0.5e-10 m³/C, if that is more), for assumed scattering: in the main method, finer meshes and sheets moved about 4,000 metals' tensors at 0 K by a median 0.3%, about one in 100 by over 10%, and the worst by 56%. Our own sum over the triangles stands in for the orbits where the usual sheets failed, where ρλ differs over tenfold between directions, or where the tensors at 0 and 295 K lie very far apart. In PBEsol, VASP with BoltzTraP2 repeated 131 cells of up to 8 atoms within a median 2.5% for equal paths and 5% for equal times, though a tenth were over about 20% off, and the worst 73%. The finer settings moved the mean transverse magnetoresistance at 100 T nm by a median 0.3% of itself and up to 20%, where it's over 0.001%. HSE06's k-mesh is twice as coarse as the others', and neither it nor the phonons' meshes were tested.", "lab_check": "Our Hall coefficients missed their lab check, which was fixed beforehand for equal paths. In 15 nonmagnetic compounds at room temperature, two of them silicides and none an aluminide, the main method's differed from the measured ones by a median 59%, with one sign wrong, and 5 of 14 elements' signs were wrong too. For equal times the compounds' differed by 57%, with no sign wrong. With the phonons' own scattering they differed by 39%, with no sign wrong, in the 14 that gave a value. Most of the measurements are of films or were read off figures, and three doubtful ones were left out. Other studies of three of our worst misses, which we looked for only afterwards, differ from those used by up to tenfold and lie nearer to ours, so these figures may overstate our errors up to twofold.", "with_the_phonons'_scattering": "Its phonons weren't calculated, so its stability is unchecked too.", "Hall_coefficient_at_295_K_for_assumed_scattering_1e-10_m3_C": {"r²SCAN": {"equal_mean_free_paths": {"field along a": -3.12, "field along c": -24.0, "mean": -10.1}, "equal_relaxation_times": {"field along a": -3.0, "field along c": -24.0, "mean": -10.0}}, "PBEsol": {"equal_mean_free_paths": {"field along a": -4.07, "field along c": -21.4, "mean": -9.84}, "equal_relaxation_times": {"field along a": -2.77, "field along c": -21.0, "mean": -8.83}}, "LAK": {"equal_mean_free_paths": {"field along a": -3.87, "field along c": -23.2, "mean": -10.3}, "equal_relaxation_times": {"field along a": -3.57, "field along c": -23.7, "mean": -10.3}}, "HSE06": {"equal_mean_free_paths": {"field along a": -4.0, "field along c": -30.0, "mean": -12.7}, "equal_relaxation_times": {"field along a": -2.39, "field along c": -23.7, "mean": -9.49}}, "r²SCAN with spin–orbit coupling": {"equal_mean_free_paths": {"field along a": -1.26, "field along c": -29.4, "mean": -10.6}, "equal_relaxation_times": {"field along a": -2.27, "field along c": -26.9, "mean": -10.5}}}, "its_mean_for_equal_paths": {"sign": "All 5 methods with a value have it negative, though they share that assumption.", "range_across_methods_1e-10_m3_C": 2.86, "as_percent_of_their_mean_size": 27.0}, "from_that_mean": {"r²SCAN": {"sign": "as of electrons", "Hall_density_1e22_per_cm3": 0.62, "Hall_density_per_atom": 0.163, "Hall_mobility_for_each_nm_of_path_cm2_V_s": 2.37}, "PBEsol": {"sign": "as of electrons", "Hall_density_1e22_per_cm3": 0.634, "Hall_density_per_atom": 0.167, "Hall_mobility_for_each_nm_of_path_cm2_V_s": 2.4}, "LAK": {"sign": "as of electrons", "Hall_density_1e22_per_cm3": 0.606, "Hall_density_per_atom": 0.16, "Hall_mobility_for_each_nm_of_path_cm2_V_s": 2.43}, "HSE06": {"sign": "as of electrons", "Hall_density_1e22_per_cm3": 0.493, "Hall_density_per_atom": 0.13, "Hall_mobility_for_each_nm_of_path_cm2_V_s": 2.76}, "r²SCAN with spin–orbit coupling": {"sign": "as of electrons", "Hall_density_1e22_per_cm3": 0.587, "Hall_density_per_atom": 0.155, "Hall_mobility_for_each_nm_of_path_cm2_V_s": 2.37}}, "by_band_in_r²SCAN_for_equal_paths": {"about": "The bands near the Fermi level, upwards in energy, but for those with next to no part. Two that a screw axis sticks together on a face of the zone count as one.", "bands": [{"percent_of_the_conductivity": 81.4, "part_of_the_mean_Hall_coefficient_1e-10_m3_C": 0.713}, {"percent_of_the_conductivity": 14.8, "part_of_the_mean_Hall_coefficient_1e-10_m3_C": -7.52}, {"percent_of_the_conductivity": 3.7, "part_of_the_mean_Hall_coefficient_1e-10_m3_C": -3.26}]}, "magnetoresistance": {"about": "The rise of the resistivity in a field, in % and to no finer than 0.001, for equal paths. It depends only on the field times the path. A mean is over fields and currents along x, y and z. These values have no lab check.", "transverse_mean": {"r²SCAN": {"100 T nm": 1.7, "1000 T nm": 40.0}, "PBEsol": {"100 T nm": 2.2, "1000 T nm": 49.0}, "LAK": {"100 T nm": 1.8, "1000 T nm": 43.0}, "HSE06": {"100 T nm": 1.8, "1000 T nm": 42.0}, "r²SCAN with spin–orbit coupling": {"100 T nm": 1.3, "1000 T nm": 34.0}}, "longitudinal_mean": {"r²SCAN": {"100 T nm": 1.1, "1000 T nm": 32.0}, "PBEsol": {"100 T nm": 1.3, "1000 T nm": 34.0}, "LAK": {"100 T nm": 1.1, "1000 T nm": 33.0}, "HSE06": {"100 T nm": 1.1, "1000 T nm": 32.0}, "r²SCAN with spin–orbit coupling": {"100 T nm": 0.85, "1000 T nm": 28.0}}, "in_r²SCAN_at_100_T_nm": {"field along x": {"current along x": 1.3, "current along y": 2.6, "current along z": 1.0}, "field along y": {"current along x": 2.6, "current along y": 1.3, "current along z": 1.0}, "field along z": {"current along x": 1.6, "current along y": 1.6, "current along z": 0.6}}}, "Fermi_surface": {"r²SCAN": {"rho_lambda_1e-16_ohm_m2": {"along a": 55.4, "along c": 29.0, "mean": 42.5}, "mean_speed_1e5_m_s": 5.84, "ballistic_conductance_1e15_S_m2": {"(0001)": 0.228, "(10-10)": 0.154, "(11-20)": 0.151, "(10-11)": 0.158}}, "PBEsol": {"rho_lambda_1e-16_ohm_m2": {"along a": 50.9, "along c": 29.5, "mean": 41.0}, "mean_speed_1e5_m_s": 5.59, "ballistic_conductance_1e15_S_m2": {"(0001)": 0.23, "(10-10)": 0.164, "(11-20)": 0.162, "(10-11)": 0.168}}, "LAK": {"rho_lambda_1e-16_ohm_m2": {"along a": 54.6, "along c": 29.3, "mean": 42.4}, "mean_speed_1e5_m_s": 5.64, "ballistic_conductance_1e15_S_m2": {"(0001)": 0.227, "(10-10)": 0.155, "(11-20)": 0.153, "(10-11)": 0.159}}, "HSE06": {"rho_lambda_1e-16_ohm_m2": {"along a": 62.7, "along c": 29.9, "mean": 45.9}, "mean_speed_1e5_m_s": 6.24, "ballistic_conductance_1e15_S_m2": {"(0001)": 0.217, "(10-10)": 0.138, "(11-20)": 0.137, "(10-11)": 0.142}}, "r²SCAN with spin–orbit coupling": {"rho_lambda_1e-16_ohm_m2": {"along a": 58.6, "along c": 30.6, "mean": 44.9}, "mean_speed_1e5_m_s": 5.64, "ballistic_conductance_1e15_S_m2": {"(0001)": 0.214, "(10-10)": 0.145, "(11-20)": 0.143, "(10-11)": 0.149}}}, "at_0_K": {"Hall_coefficient_1e-10_m3_C": {"r²SCAN": {"equal_mean_free_paths": {"field along a": -1.45, "field along c": -25.0, "mean": -9.29}, "equal_relaxation_times": {"field along a": -2.91, "field along c": -25.1, "mean": -10.3}}, "PBEsol": {"equal_mean_free_paths": {"field along a": -2.25, "field along c": -23.1, "mean": -9.21}, "equal_relaxation_times": {"field along a": -2.29, "field along c": -21.5, "mean": -8.68}}, "LAK": {"equal_mean_free_paths": {"field along a": -2.79, "field along c": -28.4, "mean": -11.3}, "equal_relaxation_times": {"field along a": -3.39, "field along c": -24.6, "mean": -10.5}}, "HSE06": {"equal_mean_free_paths": {"field along a": -3.75, "field along c": -37.4, "mean": -15.0}, "equal_relaxation_times": {"field along a": -2.36, "field along c": -24.7, "mean": -9.82}}, "r²SCAN with spin–orbit coupling": {"equal_mean_free_paths": {"field along a": -0.548, "field along c": -31.5, "mean": -10.9}, "equal_relaxation_times": {"field along a": -2.42, "field along c": -28.5, "mean": -11.1}}}, "largest_change_of_a_component_with_finer_meshes_and_sheets_in_r²SCAN": {"equal_mean_free_paths": {"1e-10_m3_C": 0.013, "percent_of_the_largest_component": 0.1}, "equal_relaxation_times": {"1e-10_m3_C": 0.045, "percent_of_the_largest_component": 0.2}}}, "copper_calculated_likewise": {"Hall_coefficient_at_295_K_1e-10_m3_C": {"with_the_phonons'_scattering": {"r²SCAN": -0.399, "PBEsol": -0.389, "RPBE": -0.477}, "equal_mean_free_paths": {"r²SCAN": -0.357, "PBEsol": -0.358, "LAK": -0.35, "HSE06": -0.375}, "equal_relaxation_times": {"r²SCAN": -0.452, "PBEsol": -0.453, "LAK": -0.444, "HSE06": -0.472}}, "transverse_magnetoresistance_at_100_T_nm_percent": {"r²SCAN": 0.027, "PBEsol": 0.027, "LAK": 0.027, "HSE06": 0.028}}, "structure_in_r²SCAN": {"conventional_cell": {"lengths_A": [6.5061, 6.5061, 28.0467], "angles_deg": [90.0, 90.0, 120.0]}, "primitive_vectors_A": [[3.253, 1.8781, 9.3489], [-3.253, 1.8781, 9.3489], [0.0, -3.7563, 9.3489]], "fractional_sites": [["K", 0.1893, 0.1893, 0.1893], ["K", 0.8107, 0.8107, 0.8107], ["K", 0.317, 0.317, 0.317], ["K", 0.683, 0.683, 0.683], ["Au", 0.0, 0.0, 0.0], ["Au", 0.2231, 0.7946, 0.2231], ["Au", 0.2231, 0.2231, 0.7946], ["Au", 0.7946, 0.2231, 0.2231], ["Au", 0.7769, 0.2054, 0.7769], ["Au", 0.2054, 0.7769, 0.7769], ["Au", 0.7769, 0.7769, 0.2054], ["Ge", 0.4551, 0.4551, 0.4551], ["Ge", 0.5449, 0.5449, 0.5449]]}, "run_times": ["r²SCAN relaxation of the crystal, with a search for lower electronic states, in our DFT code (13 atoms): 359 s on 32 vCPUs (AMD EPYC).", "r²SCAN Fermi sheets at 295 K, with their orbits in a magnetic field, in our DFT code (13 atoms): 105 s on 16 vCPUs (AMD EPYC).", "r²SCAN Fermi sheets at 0 K, with their orbits in a magnetic field, in our DFT code, 2 runs (13 atoms): 97 to 121 s each on 16 vCPUs (Intel Xeon).", "PBEsol Fermi sheets at 295 K, with their orbits in a magnetic field, in our DFT code (13 atoms): 152 s on 16 vCPUs (Intel Xeon).", "PBEsol Fermi sheets at 0 K, with their orbits in a magnetic field, in our DFT code (13 atoms): 63 s on 16 vCPUs (Intel Xeon).", "LAK Fermi sheets at 295 K, with their orbits in a magnetic field, in our DFT code (13 atoms): 158 s on 16 vCPUs (Intel Xeon).", "LAK Fermi sheets at 0 K, with their orbits in a magnetic field, in our DFT code (13 atoms): 77 s on 16 vCPUs (Intel Xeon).", "HSE06 Fermi sheets at 295 K, with their orbits in a magnetic field, in our DFT code (13 atoms): 208 s on 16 vCPUs (Intel Xeon).", "HSE06 Fermi sheets at 0 K, with their orbits in a magnetic field, in our DFT code (13 atoms): 126 s on 16 vCPUs (AMD EPYC).", "r²SCAN with spin–orbit coupling Fermi sheets at 295 K, with their orbits in a magnetic field, in our DFT code (13 atoms): 281 s on 16 vCPUs (Intel Xeon).", "r²SCAN with spin–orbit coupling Fermi sheets at 0 K, with their orbits in a magnetic field, in our DFT code (13 atoms): 216 s on 16 vCPUs (Intel Xeon)."]}